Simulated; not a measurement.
{"formula": "CaRuRhAs2", "space_group": "I-4m2", "property": "orbital make-up of the electronic states", "method": {"name": "r²SCAN, with Löwdin's projections of the states", "program": "our DFT code", "known_error": "In our tests on 61 crystals, our DFT code and VASP agreed within 0.05 eV on a centre and 1 point on a share nine times in ten, but another choice of orbitals often changes a share by 10 to 60% of itself, and typically moves a centre by 0.1 eV, or by 0.3 for an early metal's d and 0.7 for a metal's p."}, "notes": ["Our DFT code projects the states on free atoms' orbitals, made orthogonal by Löwdin's method, and our own script averages over energy, so counts and shares are approximate.", "A shell's centre is the mean energy of the middle 80% of its filled states, over all its element's atoms, and its marks are the means around their 10% and 90% points. Its count includes its share of the bonds, so a formally empty shell has one too.", "Energies are from the Fermi level, and states are counted down to −12 eV, or −17 for As 4s and As 4p. A shell may have gaps between its marks, so its centre is a mean and needn't be a level. Weight in a distant band can pull a mark far out, and the centre too.", "Densities of states are of both spins, and are converged to about 5%, except beside narrow peaks and in dips. Those at the Fermi level are averaged over about 0.1 eV, so beside a steep edge they take in its tail.", "The rest of the states lies in shells that aren't named, such as most elements' outer s, or in no orbital, as between the atoms. Most metals' empty p shells aren't projected on, so their neighbours' counts and shares take in part of that weight.", "The empty d shell of Ca is projected on for the shares, and not for the counts.", "The d shell of Ca is wide enough to take in part of the neighbours' states, so its weight at the Fermi level can be too high."], "values": {"filled_shells": {"Ru 4d": {"electrons_per_atom": 7.5, "centre_eV": -2.83, "lower_mark_eV": -5.5, "upper_mark_eV": -1.1}, "Rh 4d": {"electrons_per_atom": 8.3, "centre_eV": -3.34, "lower_mark_eV": -5.6, "upper_mark_eV": -1.4}, "As 4s": {"electrons_per_atom": 1.7, "centre_eV": -12.16, "lower_mark_eV": -13.1, "upper_mark_eV": -6.3}, "As 4p": {"electrons_per_atom": 3.7, "centre_eV": -4.66, "lower_mark_eV": -6.3, "upper_mark_eV": -1.6}}, "states_at_the_fermi_level_per_eV_per_atom": 0.38, "mean_states_per_eV_per_atom_in_ranges_from_the_fermi_level": {"−1.5 to 0 eV": 0.5, "−0.3 to 0 eV": 0.36, "0 to 0.3 eV": 0.37, "0 to 1.5 eV": 0.62}, "shares_at_the_fermi_level_percent": {"As 4p": 27, "Ru 4d": 26, "Ca 3d": 17, "Rh 4d": 15, "As 4s": 4, "the rest": 11}, "states_at_the_fermi_level_per_eV_per_atom_of_its_element": {"Ca 3d": 0.32, "Ru 4d": 0.49, "Rh 4d": 0.28, "As 4s": 0.037, "As 4p": 0.25}}, "structure": {"cell": {"a": 4.08, "c": 11.127}, "sites": [["Ca", "2a", 0, 0, 0], ["Ru", "2c", 0, 0.5, 0.25], ["Rh", "2d", 0, 0.5, 0.75], ["As", "4e", 0, 0, 0.3678]], "relaxed_in": "r²SCAN", "starting_structure": "a calculated one from the Alexandria database"}, "ground_state": {"method": "r²SCAN", "program": "our DFT code", "energy_above_hull_meV_per_atom": 4, "magnetic_order": "none"}, "notes_on_the_results": {"notes": ["Within 1.5 eV of the Fermi level the density of states, per eV and atom and averaged over about 0.1 eV, is highest (1.22) at +0.75 eV. It stays above half of that from +0.53 to +1.13 eV. Within 1.5 eV of the Fermi level it is lowest (0.29) at −0.55 eV."]}, "run_times": {"this_property": ["Our DFT code, r²SCAN single point with density of states, 2 runs (5 atoms, 9×9×9 k-mesh, 17×17×17 k-mesh for the density of states): 58 to 62 s each on 4 vCPUs (AMD EPYC).", "Of these, the runs added for the analysis of the shells (methods run: r²SCAN) used 3.9 vCPU-minutes.", "Of these, the runs added for the analysis of the Fermi level (methods run: r²SCAN) used 4.1 vCPU-minutes.", "A calculation may also rest on runs that weren't added for it."]}}